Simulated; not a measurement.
{"formula": "Ba2Sn2Bi", "space_group": "Cmmm", "property": "optical response and colour of a metal", "method": {"name": "r²SCAN+rVV10", "program": "dft", "known_error": "In our tests on 21 metals, its reflectance near 633 nm missed the measured one by 4 percentage points in the median, but by 19 to 28 in copper, TiN and AuAl₂, and in an earlier test by 38 in VN."}, "notes": ["The spectrum is that of independent particles, without local fields or spin–orbit coupling. The free electrons' damping isn't calculated, but taken as 0.1 eV. The transitions between bands are smeared by 0.1 eV, and their lifetimes, which would smooth peaks and dips, are left out.", "A reflectance is a flat surface's at normal incidence, and the colour is that of its mirror reflection in daylight. They and ε are means over polarisations. The film is free-standing and has that mean ε, and the sunlight is AM1.5G. The sphere is far smaller than the wavelength, and a value for a range is a mean over photon energy.", "The lowest plasmon is taken as the first energy at which ε₁ rises through zero with an ε₂ under 2, or under 5 if that zero is sharp. The strongest peak of energy loss can lie far higher. Over 8 eV ε₁ often grazes zero, so the plasmon can be many eV wide, and another zero could have counted. Its energy hasn't been tested against measurement."], "structure": {"cell": {"a": 4.706, "b": 15.969, "c": 4.815}, "sites": [["Ba", "4i", 0, 0.1181, 0], ["Sn", "4j", 0, 0.3017, 0.5], ["Bi", "2c", 0.5, 0, 0.5]], "relaxed_in": "r²SCAN+rVV10", "starting_structure": "a calculated one from the Alexandria database"}, "values": {"unscreened_plasma_energy_of_free_electrons_eV": 3.0, "least_unscreened_plasma_energy_over_polarisations_eV": 2.48, "polarisation_of_plasmon_and_onset": "along b", "lowest_plasmon_eV": 10.31, "interband_onset_eV": null, "reflectance_percent": {"450 nm": 47, "550 nm": 44, "633 nm": 45, "650 nm": 45}, "permittivity_at_633_nm": {"ε1": 5.7, "ε2": 17}, "interband_ε2": {"0.5 eV": 23, "0.75 eV": 16, "1 eV": 16, "1.25 eV": 17, "1.5 eV": 15, "2 eV": 16, "3 eV": 13, "5 eV": 5.9}, "colour_CIELAB": {"L*": 72, "a*": 3, "b*": -2, "C*": 4}, "sunlight_absorbed_by_an_opaque_piece_percent": 54, "daylight_through_a_10_nm_film_percent": 29, "width_of_hyperbolic_range_eV": 0.0, "absorption_of_a_small_sphere_in_water_um2_per_um3": {"400 to 700 nm": 12, "700 to 1350 nm": 6.7}, "mean_interband_ε2_from_800_to_2500_nm": 17}, "ground_state": {"method": "r²SCAN+rVV10", "program": "dft", "energy_above_hull_meV_per_atom": 36, "magnetic_order": "none"}, "notes_on_the_results": {"notes": ["The free electrons' plasma energy is 3.00 eV (2.5 along a, 3.2 along b and 3.2 along c). The plasmon is given for light polarised along b, where the crystal conducts best. That polarisation's ε₁ first rises through zero at 0.74 eV, but with an ε₂ of 32 that is too damped to count as a plasmon. The lowest zero that is sharp, or has little loss, is the plasmon at 10.31 eV.", "For light polarised along b, the ε₂ of the transitions between bands is already over 1 at 0.3 eV, the lowest energy that is looked at, so no onset is given. A clear window, in which it stays under 1 just above the plasmon, is looked for only where the plasmon lies under 5 eV.", "At 633 nm, by axis, ε is 12 + 14i along a, −1.7 + 27i along b and 6.2 + 8.5i along c. Depending on the polarisation, it reflects 43% along a, 59% along b and 33% along c, a contrast of 26 points.", "Between 0.5 and 5 eV, a small sphere of it in water absorbs with its most prominent peak at 1.39 eV, where its cross-section for each volume is 7.8 μm² per μm³ and ε is 2.0 + 5.9i for the polarisation that absorbs most. By 5 eV that cross-section has risen further, to 88. The sphere's plasmon needs ε₁ near −3.5 and a small ε₂.", "From 1.85 eV to 4.87 eV, ε₁ is negative for one polarisation and positive for another, and that is the widest of several such stretches. But to count as hyperbolic it has to be larger in size than ε₂ in both, and no such range is 0.05 eV wide. Within that stretch it comes nearest at 3.52 eV, where ε is −2.7 + 13i along a, −7.4 + 8.1i along b and 5.1 + 6.9i along c."]}, "run_times": {"this_property": ["r²SCAN+rVV10 single point with independent-particle optics (5 atoms, 336 k-points, 168-point k-mesh for the optics, 91 bands, k·p interpolation between the k-points): 53 s on 4 vCPUs (AMD EPYC)."]}}